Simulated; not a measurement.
{"formula": "Co5RhO8", "space_group": "R-3m", "property": "infrared spectrum", "method": {"name": "r²SCAN+U (U = 2.3 eV on Co), from the harmonic vibrations at Γ and the Born charges, with those charges from Berry phases, and with the electronic permittivity in HSE06", "program": "dft", "known_error": "In our tests of r²SCAN on 200 measured infrared and Raman lines of 41 crystals, half of the frequencies were within 1.6% and nine in ten within 7%, soft ones worst, but no intensity was compared with a measurement; none of those tests was on a magnet."}, "notes": ["In our tests HSE06's electronic permittivity was 5% below the measured one in MnO, and 7 to 25% below PBEsol+U's in four oxides.", "By symmetry, the optical modes are 4A1g + 5Eg, seen in Raman spectra alone; 6A2u + 8Eu, seen in infrared spectra alone; and 2A1u + A2g, seen in neither.", "Only a few kinds of bond are examined in naming a mode's motion, so it may also stretch others.", "The lines are at their harmonic, transverse frequencies. Stability away from Γ wasn't calculated. Intensities are areas, averaged over directions and for a mole of the formula as it's written. A relative one has the largest as 100, and is null where symmetry forbids the line. Brackets give the direction of the field that is absorbed. Only the main shares of the kinetic energy are given.", "The remaining notes are on the crystal's structure and ground state.", "In our tests on oxides, the gap in r²SCAN with a U missed measured ones by 0.5 eV on average, and was about as often too wide as too narrow.", "r²SCAN+U can choose the wrong magnetic order, or give one to a crystal that really has none."], "structure": {"cell": {"a": 5.742, "c": 14.481}, "sites": [["Co", "6c", 0, 0, 0.3736], ["Co", "9d", 0.5, 0, 0.5], ["Rh", "3a", 0, 0, 0], ["O", "6c", 0, 0, 0.2366], ["O", "18h", 0.152, 0.848, 0.0929]], "relaxed_in": "r²SCAN+U (U = 2.3 eV on Co)", "starting_structure": "a guess, made by putting other elements into another crystal's structure, and relaxing or resizing it with learned potentials"}, "values": {"infrared_active_lines": 14, "strongest_line_cm-1": 562, "its_intensity_km_per_mol": 3160, "total_intensity_km_per_mol": 7050, "highest_polar_longitudinal_frequency_cm-1": 709, "lines": [{"frequency_cm-1": 193, "symmetry": "A1g", "relative_intensity": null, "raman_active": true, "kinetic_energy": "Co 93%"}, {"frequency_cm-1": 196, "symmetry": "Eg", "relative_intensity": null, "raman_active": true, "kinetic_energy": "Co 93%"}, {"frequency_cm-1": 204, "symmetry": "A2u (∥ c)", "relative_intensity": 2, "raman_active": false, "kinetic_energy": "Co 65%, Rh 27%"}, {"frequency_cm-1": 208, "symmetry": "Eu (⊥ c)", "relative_intensity": 2, "raman_active": false, "kinetic_energy": "Co 48%, Rh 38%"}, {"frequency_cm-1": 223, "symmetry": "Eu (⊥ c)", "relative_intensity": 4, "raman_active": false, "kinetic_energy": "Co 77%"}, {"frequency_cm-1": 240, "symmetry": "A1u", "relative_intensity": null, "raman_active": false, "kinetic_energy": "Co 77%, O 23%"}, {"frequency_cm-1": 344, "symmetry": "Eu (⊥ c)", "relative_intensity": 0, "raman_active": false, "kinetic_energy": "Co 76%, Rh 19%"}, {"frequency_cm-1": 365, "symmetry": "A2u (∥ c)", "relative_intensity": 4, "raman_active": false, "kinetic_energy": "Co 66%, Rh 26%"}, {"frequency_cm-1": 380, "symmetry": "Eu (⊥ c)", "relative_intensity": 3, "raman_active": false, "kinetic_energy": "Co 90%"}, {"frequency_cm-1": 434, "symmetry": "A2g", "relative_intensity": null, "raman_active": false, "kinetic_energy": "O 100%", "motion": "stretches Co–O"}, {"frequency_cm-1": 446, "symmetry": "Eg", "relative_intensity": null, "raman_active": true, "kinetic_energy": "O 99%", "motion": "stretches Co–O"}, {"frequency_cm-1": 457, "symmetry": "A2u (∥ c)", "relative_intensity": 0, "raman_active": false, "kinetic_energy": "Co 83%, Rh 16%"}, {"frequency_cm-1": 491, "symmetry": "Eg", "relative_intensity": null, "raman_active": true, "kinetic_energy": "O 98%", "motion": "stretches Co–O"}, {"frequency_cm-1": 506, "symmetry": "Eu (⊥ c)", "relative_intensity": 8, "raman_active": false, "kinetic_energy": "O 89%", "motion": "stretches Co–O"}, {"frequency_cm-1": 515, "symmetry": "A1g", "relative_intensity": null, "raman_active": true, "kinetic_energy": "O 94%", "motion": "stretches Co–O"}, {"frequency_cm-1": 516, "symmetry": "A1u", "relative_intensity": null, "raman_active": false, "kinetic_energy": "O 77%, Co 23%", "motion": "stretches Co–O"}, {"frequency_cm-1": 527, "symmetry": "Eu (⊥ c)", "relative_intensity": 3, "raman_active": false, "kinetic_energy": "O 88%", "motion": "stretches Rh–O and Co–O"}, {"frequency_cm-1": 529, "symmetry": "Eg", "relative_intensity": null, "raman_active": true, "kinetic_energy": "O 99%", "motion": "stretches Rh–O"}, {"frequency_cm-1": 562, "symmetry": "Eu (⊥ c)", "relative_intensity": 100, "raman_active": false, "kinetic_energy": "O 72%, Co 24%", "motion": "stretches Co–O"}, {"frequency_cm-1": 566, "symmetry": "A2u (∥ c)", "relative_intensity": 42, "raman_active": false, "kinetic_energy": "O 77%", "motion": "stretches Rh–O"}, {"frequency_cm-1": 598, "symmetry": "Eg", "relative_intensity": null, "raman_active": true, "kinetic_energy": "O 97%", "motion": "stretches Co–O"}, {"frequency_cm-1": 603, "symmetry": "A1g", "relative_intensity": null, "raman_active": true, "kinetic_energy": "O 99%"}, {"frequency_cm-1": 623, "symmetry": "A2u (∥ c)", "relative_intensity": 19, "raman_active": false, "kinetic_energy": "O 85%, Co 15%", "motion": "stretches Co–O"}, {"frequency_cm-1": 648, "symmetry": "Eu (⊥ c)", "relative_intensity": 30, "raman_active": false, "kinetic_energy": "O 87%", "motion": "stretches Co–O"}, {"frequency_cm-1": 674, "symmetry": "A2u (∥ c)", "relative_intensity": 6, "raman_active": false, "kinetic_energy": "O 96%", "motion": "stretches Co–O"}, {"frequency_cm-1": 676, "symmetry": "A1g", "relative_intensity": null, "raman_active": true, "kinetic_energy": "O 100%", "motion": "stretches Co–O"}]}, "ground_state": {"method": "r²SCAN+U", "program": "dft", "energy_above_hull_meV_per_atom": 3, "magnetic_order": "antiferromagnetic"}, "notes_on_the_results": {"notes": ["The Born charges, as means over directions and each element's atoms, are 2.51 for Co, 2.52 for Rh and −1.88 for O. A line's dipole needn't follow from the mean Born charges, since their principal values run from 1.83 to 3.76 for Co and from 1.80 to 3.94 for Rh."]}, "run_times": {"this_property": ["r²SCAN+U finite-difference Γ-point phonons with their ground state (28 atoms, 64 k-points, spin-polarised): 26 min on 16 vCPUs (Intel Xeon).", "r²SCAN+U single point with Berry-phase polarisation, 12 runs (28 atoms, 5×5×5 k-mesh, spin-polarised): 18 s to 4.4 min each on 16 vCPUs (Intel Xeon), summing to 30 min.", "HSE06 single point (28 atoms, 25 k-points, spin-polarised): 5.1 min on 16 vCPUs (Intel Xeon).", "HSE06 DFPT permittivity and Born charges with their ground state (28 atoms, 25 k-points, further k-points of its own for the field's response, spin-polarised): 10 min on 32 vCPUs (Intel Xeon).", "Together these used 22 vCPU-hours."]}}